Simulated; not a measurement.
{"formula": "Cs3Sr2USe6", "space_group": "C2/m", "property": "lattice thermal conductivity", "of": {"temperature_K": 300}, "method": {"name": "the phonons' Boltzmann equation with three-phonon, four-phonon and isotope scattering but none by spins, and wave-like tunnelling between branches, on forces from r²SCAN+rVV10", "program": "The DFT code, phono3py 4.13 and FourPhonon 1.3, with our own scripts for the force constants", "known_error": "In our test of r²SCAN near 300 K on 44 crystals that are bonded in three dimensions, it lay typically 13% above single crystals' measured values and 50% above polycrystals', and one in ten was off by a factor of 2. None of those was a metal or a magnet, or held hydrogen."}, "notes": ["The crystal is taken as perfectly ordered, and any mixing of its elements on one kind of site, as in a solid solution, would usually lower the conductivity, and greatly if their masses differ widely.", "The conductivity is a mean over directions, for the perfect lattice as it is at 0 K, whether or not that survives to this temperature.", "The force constants were fitted to the forces in 58 randomly displaced supercells, with Born charges found by perturbation theory with PBEsol+U, on the crystal as relaxed in that, with a U of 4 eV on uranium.", "The strongest bonds set the cubic forces' share, which says little of a loosely held atom.", "The carriers' medians are weighted by the heat that each mode carries, and that of the free path needn't be the product of the other two. These medians follow whichever modes still carry the heat, so more scattering can raise them.", "Branches are counted from the lowest at each wavevector.", "The phonons' mesh has 810 wavevectors, and a listed mode's share of the heat is that of all its equivalent wavevectors together. The modes nearest Γ also stand for the longer waves that the mesh misses, so their shares, and those of the lowest frequencies, depend on the mesh.", "Tunnelling between branches is in the conductivity, and is left out of the shares of the heat and of the medians.", "An element's sites are numbered in the order in which the structure lists them.", "The heat capacity and the diffusivity too are the vibrations' alone.", "Wavevectors q are in the reciprocal axes of the conventional cell. After ≡ comes the shortest equivalent one.", "The vibrations are calculated without spin–orbit coupling, which can shift them with such heavy atoms.", "The remaining notes are on the crystal's structure and ground state.", "A partly filled 5f shell has several states in r²SCAN, and a calculation can end in one that is up to 0.1 eV per atom above the lowest, with another gap and another ranking of the magnetic orders.", "The ground state's moments on uranium are the spins alone, without the orbital moments that spin–orbit coupling brings. The real moments on uranium, and their order, may be quite different, or they may vanish.", "r²SCAN puts the filled 5f levels of uranium too high and the empty ones too low, so the real gap may be much wider than r²SCAN's.", "With spin–orbit coupling a gap in r²SCAN+rVV10 is usually too narrow, so it needn't be nearer the real one than the gap without.", "r²SCAN+rVV10 can choose the wrong magnetic order, or give one to a crystal that really has none."], "caution": "The crystal's structure or ground state is in some doubt; see the notes after the results.", "structure": {"cell": {"a": 7.648, "b": 13.207, "c": 8.641, "beta": 106.99}, "sites": [["Cs", "2a", 0, 0, 0], ["Cs", "4g", 0, 0.3232, 0], ["Sr", "4h", 0, 0.1656, 0.5], ["U", "2d", 0, 0.5, 0.5], ["Se", "4i", 0.2658, 0, 0.6951], ["Se", "8j", 0.2136, 0.3495, 0.6898]], "relaxed_in": "r²SCAN+rVV10", "starting_structure": "a calculated one from the Alexandria database"}, "values": {"conductivity_W_per_m_K": 1.3, "conductivity_by_axis_W_per_m_K": {"a": 1.5, "b": 1.3, "c": 1.2}, "isotopically_pure_conductivity_W_per_m_K": 1.3, "conductivity_in_100_nm_grains_W_per_m_K": 1.0, "conductivity_by_axis_within_one_100_nm_grain_W_per_m_K": {"a": 1.1, "b": 1.0, "c": 0.91}, "frequency_below_which_heat_is_carried_in_100_nm_grains_cm-1": {"50%": 35, "90%": 94}, "percent_of_heat_by_the_lowest_three_branches_in_100_nm_grains": 59, "lattice_thermal_diffusivity_mm2_per_s": 1.2, "isochoric_heat_capacity_MJ_per_m3_K": 1.16, "heat_carriers": {"median_free_path_nm": 24, "median_speed_km_per_s": 1.6, "median_lifetime_ps": 13, "percent_of_heat_capacity_that_carries_half_the_heat": 1.3}, "frequency_below_which_heat_is_carried_cm-1": {"50%": 30, "90%": 88}, "percent_of_heat_by_frequency_cm-1": {"0 to 20": 28, "20 to 40": 39, "40 to 60": 15, "60 to 80": 5, "80 to 100": 7, "100 to 120": 2, "over 120": 4}, "percent_of_heat_by_branch": {"1": 29, "2": 21, "3": 19, "4": 3, "5": 3, "6": 3, "7 to 36": 22}, "modes_that_carry_the_most_heat": [{"branch": 3, "at": "q = (1/9, 0, 0)", "equivalent_wavevectors": 2, "frequency_cm-1": 16, "speed_km_per_s": 3.1, "lifetime_ps": 88, "percent_of_heat": 3.1}, {"branch": 3, "at": "q = (0, 0, 1/9)", "equivalent_wavevectors": 2, "frequency_cm-1": 15, "speed_km_per_s": 3.3, "lifetime_ps": 70, "percent_of_heat": 2.5}, {"branch": 2, "at": "q = (1/9, 0, −1/9)", "equivalent_wavevectors": 2, "frequency_cm-1": 10, "speed_km_per_s": 1.7, "lifetime_ps": 170, "percent_of_heat": 1.8}, {"branch": 3, "at": "q = (0, 1/5, 0)", "equivalent_wavevectors": 2, "frequency_cm-1": 16, "speed_km_per_s": 3.2, "lifetime_ps": 44, "percent_of_heat": 1.8}, {"branch": 3, "at": "q = (1/9, 1/5, −1/9)", "equivalent_wavevectors": 4, "frequency_cm-1": 23, "speed_km_per_s": 3.0, "lifetime_ps": 27, "percent_of_heat": 1.5}, {"branch": 1, "at": "q = (0, 1/5, 1/9)", "equivalent_wavevectors": 4, "frequency_cm-1": 12, "speed_km_per_s": 2.1, "lifetime_ps": 54, "percent_of_heat": 1.4}, {"branch": 1, "at": "q = (1/9, 0, 1/9)", "equivalent_wavevectors": 2, "frequency_cm-1": 14, "speed_km_per_s": 1.9, "lifetime_ps": 140, "percent_of_heat": 1.4}, {"branch": 1, "at": "q = (1/9, 1/5, 0)", "equivalent_wavevectors": 4, "frequency_cm-1": 11, "speed_km_per_s": 1.6, "lifetime_ps": 85, "percent_of_heat": 1.4}], "heat_capacity_weighted_anharmonic_linewidth_percent_of_frequency": 1.7, "cubic_forces_at_classical_thermal_displacements_percent_of_harmonic": 21, "four_phonon_percent_of_heat_carrying_phonons_scattering": 11, "tunnelling_percent_of_conductivity": 8}, "ground_state": {"method": "r²SCAN+rVV10", "program": "dft", "energy_above_hull_meV_per_atom": 0, "magnetic_order": "antiferromagnetic"}, "notes_on_the_results": {"notes": ["The forces are those of the antiferromagnetic state that was calculated, at 0 K. Its spins then have less symmetry than the crystal, so the fit averages the force constants over their domains, and misses the harmonic forces by 0.3%. Heat that the spins carry is left out, and so is their scattering of phonons. That scattering would lower the lattice's part, above all where the spins are disordered. In our test at 300 K, MnF₂, MnO and MnTe, and NiO and Fe₂O₃ with a U, came out at 0.7 to 1.4 times their measured conductivities, but Cr₂O₃ at 3.4 times.", "The conductivity would be 15% higher without four-phonon scattering, and unchanged in the relaxation-time approximation.", "Our own correction for the longest sound waves, which phono3py's mesh samples poorly, gives 10% of the conductivity.", "The grains' walls are taken to scatter every phonon. The conductivity in grains includes 0.10 W/(m K) of tunnelling, which was calculated again with the walls' scattering added to the modes' widths. The values by axis within one grain include tunnelling.", "Tunnelling isn't calculated again for the mean values without four-phonon scattering and with one isotope of each element, but is held at 0.10 W/(m K).", "By the fitted force constants, the lowest optical mode at Γ is 43 cm⁻¹, with 88% of its kinetic energy on Cs (85% on Cs1); and the lowest mode of the waves that double the cell, at the zone-boundary point q = (1, 0, 0) ≡ (0, 1, 0), is 29 cm⁻¹, with 60% of its kinetic energy on Cs (47% on Cs1 and 13% on Cs2), 21% on Se (11% on Se2 and 11% on Se1) and 14% on U. Under 40 cm⁻¹ the fit can be off by tens of cm⁻¹, and can hide a weak instability. A mode can be low because its atoms are heavy, so these shares needn't show which atom is held most loosely.", "A separate calculation of its harmonic spectrum, by frozen waves, found no imaginary mode at its own wavevectors.", "The remaining notes are on the crystal's structure and ground state.", "The spins lie 7.6 Å or more apart and hardly couple, so they would be paramagnetic at all but the lowest temperatures.", "The ground state's band edges weren't searched for again with spin–orbit coupling, so its gap with that may be too wide."]}, "run_times": {"this_property": ["Drawing of randomly displaced supercells: 2 s on 4 vCPUs (Intel Xeon).", "r²SCAN+rVV10 single point, 62 runs (spin-polarised): from 68 s (72 atoms, 4 k-points) to 10 min (120 atoms, 2×2×2 k-mesh) on 16 vCPUs (Intel Xeon), summing to 3.5 h.", "PBEsol+U single point, 4 runs (24 atoms, spin-polarised): from 36 s (18 k-points) to 3.0 min (64 k-points) on 16 vCPUs (Intel Xeon), summing to 6.6 min.", "PBEsol+U single point, 2 runs (24 atoms, 8 k-points, spin-polarised, light settings): 82 to 91 s each on 4 vCPUs (Intel Xeon).", "PBEsol+U search for the lowest filling of the orbitals, 2 runs (24 atoms, 4 k-points, spin-polarised, light settings): 38 to 49 s each on 4 vCPUs (Intel Xeon).", "PBEsol+U relaxation, 2 runs (24 atoms, spin-polarised): 2.8 min (18 k-points, 5 steps) and 3.0 min (32 k-points, 2 steps) on 16 vCPUs (Intel Xeon).", "PBEsol+U single point with band energies, 3 runs (24 atoms, 60 k-points, spin-polarised): from 2.2 min (bands at 30 k-points) to 5.0 min (bands at 107 k-points) on 16 vCPUs (Intel Xeon), summing to 11 min.", "PBEsol+U DFPT permittivity and Born charges with their ground state (24 atoms, 32 k-points, 192-point k-mesh for the field's response in a reduced basis, spin-polarised): 21 min on 32 vCPUs (Intel Xeon).", "phono3py and FourPhonon, phonon Boltzmann transport with three-phonon scattering and randomly sampled four-phonon processes, after a fit of force constants to given forces (12 atoms, 810 three-phonon q-points): 6.4 min on 16 vCPUs (AMD EPYC).", "Together these used 75 vCPU-hours."]}}